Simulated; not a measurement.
{"formula": "RbV5S8", "space_group": "Cm", "property": "a calculation that gave no result", "of": {"calculation": "the electrons' response", "settings": {"functional": "hse06"}}, "method": {"name": "the electrons' response in HSE06, for the crystal as relaxed in r²SCAN", "program": "dft"}, "notes": ["The remaining notes are on the crystal's structure and ground state.", "r²SCAN can choose the wrong magnetic order, or give one to a crystal that really has none."], "caution": "The crystal's structure or ground state is in some doubt; see the notes after the results.", "structure": {"cell": {"a": 17.731, "b": 3.512, "c": 8.651, "beta": 105.04}, "sites": [["Rb", "2a", 0, 0, 0], ["V", "2a", 0.1527, 0, 0.4888], ["V", "2a", 0.214, 0, 0.856], ["V", "2a", 0.508, 0, 0.498], ["V", "2a", 0.7913, 0, 0.1542], ["V", "2a", 0.8438, 0, 0.5225], ["S", "2a", 0.0764, 0, 0.6681], ["S", "2a", 0.2606, 0, 0.3424], ["S", "2a", 0.3387, 0, 0.0165], ["S", "2a", 0.4163, 0, 0.6743], ["S", "2a", 0.5883, 0, 0.3219], ["S", "2a", 0.666, 0, 0.9922], ["S", "2a", 0.7388, 0, 0.6644], ["S", "2a", 0.9263, 0, 0.3445]], "relaxed_in": "r²SCAN", "starting_structure": "a calculated one from the Materials Project"}, "ground_state": {"method": "r²SCAN", "program": "dft", "energy_above_hull_meV_per_atom": 0, "magnetic_order": "ferrimagnetic", "kind_of_order_is_decided_in_this_method": false}, "notes_on_the_results": {"notes": ["The electrons, or their response, did not reach self-consistency.", "The remaining notes are on the crystal's structure and ground state.", "The crystal's relaxation began in space group C2/m with 14 atoms in the primitive cell, and didn't keep that symmetry.", "The magnetic order is undecided, since the order that was lowest in rougher runs has no final run on this structure.", "The pattern of the opposed spins is in doubt, since the order that was lowest in rougher runs seems to lack a change of structure by which the ground state gained.", "Against the structure on which the magnetic orders were first compared, the lowest one's relaxation shifts atoms by up to 0.13 Å.", "Calculated moments can open a gap as narrow as this crystal's in one that is really a metal, as r²SCAN's do in TaSe₂, though a real gap may also be wider."]}, "run_times": {"this_calculation": ["HSE06 single point (14 atoms, 36 k-points, spin-polarised): 38 s on 16 vCPUs (AMD EPYC).", "HSE06 DFPT permittivity and Born charges with their ground state, stopped by an error, 2 runs (14 atoms, 36 k-points, spin-polarised): 11 to 13 min each on 32 vCPUs (Intel Xeon).", "Together these used 13 vCPU-hours."]}}